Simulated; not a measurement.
{"film": "amorphous In–Hf–Zn oxide (In:Hf:Zn = 3:1:2)", "defect": "one added H", "series": "Added H atoms in amorphous In–Hf–Zn oxide (In:Hf:Zn = 3:1:2), from site to site", "method": "Plane-wave PAW DFT in our DFT code, at the one k-point (¼, ¼, ¼) and at the film's own fixed lattice. r²SCAN found the structures, with the middle of a smooth cutoff at 330 eV in the searches and then at 540 eV. HSE06, DD-PBE0 and HISS are single points at those structures, at 510 eV. DD-PBE0 has 1/ε∞ = 0.251 of exact exchange, by the film's calculated ε∞, and HISS is a double range-separated hybrid. An even number of electrons was relaxed without spin, and then tested for a lower magnetic state in r²SCAN, but in the hybrids only at saddles with a narrow gap. \"HSE06, relaxed\" is no single point, but has each structure converged again in HSE06. At each charge DFT relaxed starting structures about the site, and for a full shell that stayed there a learned potential proposed more. The lowest form at the site was taken, which needn't be the lowest in the cell. Where hops were searched, it then settled, step by step, into any lower minimum that it reaches with its electrons kept, either over less than 0.2 eV or, if that minimum is no hop away, by a way no higher than its lowest hop. Values are for the settled form unless they say otherwise. H was searched throughout one sphere, of radius 3.5 Å about an O, so its forms lie at different places. At +1 it's a hydroxyl. At −1 it was searched as H⁻ on metal, and separately as a hydroxyl beside two electrons that metals trap within 4.2 Å of the H, and a level takes the lower of those in each method unless it says otherwise. That second search mostly began by drawing two metals together as the O between them made way, or by making room for a lone pair on any Sn, Sb or Ge. It had no learned potential, hops or settling, so how fast its form arises is unknown, and charge 0 wasn't started from it. A hop moves an O or H by over 1.5 Å to another site, or changes what an H is bonded to. It keeps any trapped electrons at every minimum and saddle on its way, and in r²SCAN has a barrier back of at least 0.15 eV. Its barrier is r²SCAN's highest saddle over the start, with no zero-point energy or correction for images. Where it has several, those within 0.1 eV of that one were tested too, and some lower ones, as where its prefactor is large. Its rate adds the waiting time over any of them that lengthens the wait by a quarter or more in some method. An untested one may still be the slowest. A rate is along that one way, and counts no time in any minimum but the start. A hop's end may fall further. A single hop may be undone, so these aren't the activation energies of diffusion. Climbing-image nudged elastic bands (NEBs) ran towards the likeliest neighbouring minima. A saddle was sought at each hump, and any that converged was relaxed down both sides, until saddles, or NEBs with no hump, joined the two ends, or a few rounds had run. The lowest hops found are given, with each sort of end in turn. Rates are from harmonic transition-state theory with quantum modes and no thermal expansion, times Skodje and Truhlar's tunnelling factor for a parabolic barrier. A prefactor is one saddle's rate divided by exp(−barrier/kT), so it includes the zero-point energy, which the barrier leaves out. Every method's rate has r²SCAN's prefactor, in which any other mode within 15 cm⁻¹ of zero counts as 15. The modes are the whole cell's, at the lower cutoff. Structures and charges are r²SCAN's. A metal counts as bonded to O and to H within 2.65 and 2.45 Å for In, 2.75 and 2.45 Å for Hf and 2.5 and 2.25 Å for Zn. A bond to O is broken or made if it passes that by 0.15 Å on both sides. Coordinates are in Å from the O, the vacant site, the H or the middle of two H.", "film's_making": "The film is modelled by 6 cubic and periodic cells of 145 atoms, with no surface and no hydrogen of their own. They're fully oxidised (In at +3, Hf at +4, Zn at +2), so no cation dopes them, and they have no carriers. A learned potential cooled each from a melt, at 30 K/ps from 1,900 to 700 K, at no pressure. Its cations began mixed at random, and cells so small can't show whether they would separate. 1 more of this film's cells was dropped for beginning to crystallise. r²SCAN relaxed the cells to zero pressure, though a cube keeps a shear stress, mostly of 1 to 2 GPa, and aged them: it put a vacancy (neutral, and +2) or a proton at each O, or a hydride beside each metal atom, relaxed, undid that and relaxed again, and kept forms that were over 0.04 eV lower with no O–O or metal–metal bond. A wider search can still find lower ones. A sputtered or ALD film isn't made so, and its structure may differ.", "known_errors": "A random sample of defects was repeated, across some tens of amorphous oxides of In or Sn with various other cations. At the same structures, 55 r²SCAN barriers differed in VASP by 0.04 eV (root mean square; 5% of their mean). Against the RPA at the same structures, 227 barriers differed by 14% of their mean in r²SCAN, 8% in HSE06, 7% in DD-PBE0 and 18% in HISS (root mean squares). On average r²SCAN's were 7% lower, and HISS's 7% higher. The following tests are of the same methods in amorphous In–Ga–Zn oxides, and not in this film. At 34 sites r²SCAN's search was repeated with twice the effort and another seed. Of their 50 lowest barriers, 37 stayed within 0.05 eV. The rest moved by a median of 24%, and three several-fold, mostly as the defect began in another form. At the full cutoff and with opposite finite differences, 12 hops' r²SCAN prefactors moved by 0.08 of a decade (root mean square; 20%), but the harmonic approximation itself wasn't tested. Converged again in cells eight times as large, in r²SCAN at the lower cutoff, 61 barriers moved by 0.10 eV (root mean square; 12% of their mean), and most where the defect rearranges the film widely. Nine more had saddles whose filled level lay over r²SCAN's conduction edge or within 0.3 eV of it, and at least four of those ionised. Even with their electrons kept at the defect, the nine fell by 25% on average (17% in HSE06 at those structures), and two by over 75%. ", "lab_check": "Nothing that this method gives for defects in this film has been checked against measurements. Against six measured amorphous oxides with Sn or Mg, HSE06's gaps were on average 31% too narrow, and HISS's and DD-PBE0's 12 and 15% off (root mean squares). What follows is of the same method in oxides of In, Ga and Zn alone. We found no measurement of single hops in a film, or of H⁻'s, so only H⁺'s long-range diffusion was tested. For H⁺ in crystalline In₂O₃, HSE06's diffusivity at 450 °C was 6 times the measured one, within our bar of 30 times, but its activation energy was 44% (0.21 eV) too high, which misses our bar of 25%. In amorphous InGaZnO₄, HSE06's diffusivity (a geometric mean of eight cells) was off from four measured ones by a factor of 12 (from the logarithms' root mean square), within the bar of 30, being about 12 times too low at 100 °C and 19 times too high at 400. Its activation energy was 54% (0.44 eV) over the slope through those four, which misses the bar of 25%, and the other methods' were 46 to 68% over. The search was widened after the first comparison, in which HSE06 had a factor of 14 and 61%. The four are from one study, by way of a later paper's figure, of films rich in H whose ratio we took to be 1:1:1, and don't lie on one line: deuterium's slope up to 200 °C is 0.89 eV, and H's from 300 °C is 1.29. In crystalline ZnO, where we set no bar as measured slopes disagree, HSE06's diffusivity at 300 °C was about 85 times two measured ones, which traps may lower. Models of films' anneals and transistors' drift that were built on like calculations have missed their tests against measurements.", "cell": {"atoms": "In30 Hf10 Zn20 O85", "side_Å": 12.2, "film's_density_g/cm³": 7.16}, "site": "cell 1, site 123, an O that was chosen at random, apart from its cell's others", "charges": [{"charge": "+1", "start": {"hydrogen_is": "a hydroxyl", "hydrogen": [{"nearest_O_Å": 1.009, "next_O_Å": 1.6, "between_those_O_Å": 2.6, "nearest_O's_metals": "Zn at 2.10 Å (4 O), Zn at 2.17 Å (5 O), In at 2.22 Å (6 O)", "Bader_charge_e": 0.63}]}, "search": "32 relaxations at neighbouring places, 58 NEBs and 57 saddles, after pooling with another search in this cell", "hops": [{"hop": "the proton moves to another O", "saddles_on_the_way": 2, "H_moves_Å": [1.54], "film's_change": {"furthest_move": "O by 0.81 Å", "move_over_0.5_Å": "1 O and 1 Zn", "bonds_broken": "2 Zn–O", "bonds_made": "1 In–O and 1 Zn–O"}, "saddle": {"its_unstable_mode_moves_most": "H", "hydrogen": [{"nearest_O_Å": 1.21, "next_O_Å": 1.26, "between_those_O_Å": 2.4, "nearest_O's_metals": "Hf at 2.13 Å (6 O), In at 2.14 Å (6 O), Hf at 2.40 Å (7 O)", "Bader_charge_e": 0.62}], "atoms_within_3.5_Å_of_the_moving_H_xyz": "H 0.00 0.00 0.00; O -0.66 0.95 -0.34; O 0.91 -0.54 0.68; Hf 0.99 1.55 1.29; O -1.31 -2.23 -0.61; O 1.80 1.96 -0.68; In 0.01 1.86 -2.17; O -0.92 1.77 2.11; Zn 2.47 -1.57 -0.04; Hf -2.45 1.61 0.62; Zn -0.86 -1.56 -2.44; Zn -1.99 -2.02 1.29; Hf 1.10 -1.79 2.49; O 0.76 0.24 3.16; O -1.20 0.18 -3.21; O -2.83 0.14 1.93; O -0.96 -1.64 2.92", "imaginary_wavenumber_cm⁻¹": 1129}, "end": {"hydrogen_is": "a hydroxyl", "hydrogen": [{"nearest_O_Å": 0.978, "next_O_Å": 2.24, "between_those_O_Å": 2.71, "nearest_O's_metals": "In at 2.17 Å (6 O), Hf at 2.20 Å (6 O), Hf at 2.41 Å (7 O)", "Bader_charge_e": 0.61}]}, "end_over_the_start_eV": {"r²SCAN": 0.67, "HSE06": 0.62, "DD-PBE0": 0.62, "HISS": 0.53, "HSE06, relaxed": 0.62}, "barrier_eV": {"r²SCAN": 0.96, "HSE06": 0.93, "DD-PBE0": 0.93, "HISS": 0.93, "HSE06, relaxed": 0.93}, "barrier's_range_across_methods": {"eV": 0.03, "percent_of_their_mean": 4}, "zero-point_change_eV": -0.1, "rates": {"100 °C": {"prefactor_THz": 440.0, "log10_of_the_rate_per_second": {"r²SCAN": 1.7, "HSE06": 2.1, "DD-PBE0": 2.0, "HISS": 2.0, "HSE06, relaxed": 2.1}, "range_in_decades": 0.4, "H's_rate_over_D's": 5.2}, "250 °C": {"prefactor_THz": 130.0, "log10_of_the_rate_per_second": {"r²SCAN": 4.9, "HSE06": 5.2, "DD-PBE0": 5.1, "HISS": 5.1, "HSE06, relaxed": 5.1}, "range_in_decades": 0.3, "H's_rate_over_D's": 3.0}, "400 °C": {"prefactor_THz": 72.0, "log10_of_the_rate_per_second": {"r²SCAN": 6.7, "HSE06": 6.9, "DD-PBE0": 6.9, "HISS": 6.9, "HSE06, relaxed": 6.9}, "range_in_decades": 0.2, "H's_rate_over_D's": 2.3}}}, {"hop": "the proton moves to another O", "saddles_on_the_way": 2, "H_moves_Å": [1.92], "film's_change": {"furthest_move": "Zn by 0.86 Å", "move_over_0.5_Å": "2 Zn and 3 O", "bonds_broken": "1 In–O and 2 Zn–O", "bonds_made": "1 In–O and 3 Zn–O"}, "saddle": {"its_unstable_mode_moves_most": "H", "hydrogen": [{"nearest_O_Å": 1.202, "next_O_Å": 1.32, "between_those_O_Å": 2.49, "nearest_O's_metals": "Zn at 1.94 Å (4 O), In at 2.26 Å (6 O), Hf at 2.29 Å (6 O)", "Bader_charge_e": 0.61}], "atoms_within_3.5_Å_of_the_moving_H_xyz": "H 0.00 0.00 0.00; O 0.42 -0.91 -0.67; O -0.26 0.79 1.03; Zn 1.93 -0.68 0.54; In -1.25 -2.34 -0.17; O -0.54 -2.02 1.81; Hf -0.24 -0.32 2.80; O -2.74 -0.75 -0.21; O 2.69 1.11 0.41; Zn -2.25 -0.03 -2.05; O 1.47 1.04 -2.46; O 1.86 -0.39 2.57; Hf 1.33 -0.96 -2.77; Hf -0.44 2.85 1.49; O 0.48 3.41 -0.40; O -0.79 -0.69 -3.31", "imaginary_wavenumber_cm⁻¹": 1169}, "end": {"hydrogen_is": "a hydroxyl", "hydrogen": [{"nearest_O_Å": 0.976, "next_O_Å": 2.26, "between_those_O_Å": 2.89, "nearest_O's_metals": "Zn at 1.99 Å (5 O), Hf at 2.26 Å (6 O), In at 2.31 Å (6 O)", "Bader_charge_e": 0.59}]}, "end_over_the_start_eV": {"r²SCAN": 0.91, "HSE06": 0.86, "DD-PBE0": 0.86, "HISS": 0.84}, "barrier_eV": {"r²SCAN": 1.19, "HSE06": 1.19, "DD-PBE0": 1.2, "HISS": 1.27, "HSE06, relaxed": 1.19}, "barrier's_range_across_methods": {"eV": 0.09, "percent_of_their_mean": 7}, "zero-point_change_eV": -0.12, "rates": {"100 °C": {"prefactor_THz": 1700.0, "log10_of_the_rate_per_second": {"r²SCAN": -0.8, "HSE06": -0.8, "DD-PBE0": -0.9, "HISS": -2.0, "HSE06, relaxed": -0.8}, "range_in_decades": 1.2, "H's_rate_over_D's": 5.0}, "250 °C": {"prefactor_THz": 460.0, "log10_of_the_rate_per_second": {"r²SCAN": 3.2, "HSE06": 3.2, "DD-PBE0": 3.1, "HISS": 2.4, "HSE06, relaxed": 3.2}, "range_in_decades": 0.8, "H's_rate_over_D's": 2.9}, "400 °C": {"prefactor_THz": 250.0, "log10_of_the_rate_per_second": {"r²SCAN": 5.5, "HSE06": 5.5, "DD-PBE0": 5.4, "HISS": 4.9, "HSE06, relaxed": 5.5}, "range_in_decades": 0.6, "H's_rate_over_D's": 2.3}}, "notes": ["At the end, relaxing in HSE06 led to another structure, with a move of 0.6 Å, so that has no value."]}, {"hop": "the proton moves to another O", "saddles_on_the_way": 3, "at_the_highest": "a rearrangement on the way", "H_moves_Å": [3.66], "film's_change": {"furthest_move": "Zn by 1.41 Å", "move_over_0.5_Å": "3 Zn and 2 O", "bonds_broken": "1 In–O and 4 Zn–O", "bonds_made": "1 In–O and 4 Zn–O"}, "saddle": {"its_unstable_mode_moves_most": "Zn", "hydrogen": [{"nearest_O_Å": 0.983, "next_O_Å": 1.83, "between_those_O_Å": 2.62, "nearest_O's_metals": "Zn at 2.07 Å (3 O), Hf at 2.20 Å (6 O), Hf at 2.23 Å (7 O)", "Bader_charge_e": 0.58}], "atoms_within_3.5_Å_of_the_moving_H_xyz": "H 0.00 0.00 0.00; O -0.92 -0.34 -0.11; O 1.60 -0.28 -0.83; Zn 0.29 -1.55 -1.28; O 0.52 1.78 1.15; Hf -1.50 1.75 0.43; O 0.98 -1.66 1.41; In 2.17 0.31 1.37; Hf -1.13 -1.65 1.64; O -0.51 2.12 -1.53; O -1.60 0.41 2.30; In 1.33 1.30 -2.23; O -3.00 1.47 -1.06", "imaginary_wavenumber_cm⁻¹": 60}, "end": {"hydrogen_is": "a hydroxyl", "hydrogen": [{"nearest_O_Å": 1.01, "next_O_Å": 1.57, "between_those_O_Å": 2.58, "nearest_O's_metals": "Zn at 2.05 Å (4 O), In at 2.14 Å (6 O), In at 2.22 Å (6 O)", "Bader_charge_e": 0.62}]}, "end_over_the_start_eV": {"r²SCAN": 0.61, "HSE06": 0.57, "DD-PBE0": 0.57, "HISS": 0.48, "HSE06, relaxed": 0.55}, "barrier_eV": {"r²SCAN": 1.25, "HSE06": 1.2, "DD-PBE0": 1.21, "HISS": 1.17, "HSE06, relaxed": 1.21}, "barrier's_range_across_methods": {"eV": 0.08, "percent_of_their_mean": 7}, "zero-point_change_eV": 0.04, "rates": {"100 °C": {"prefactor_THz": 0.79, "log10_of_the_rate_per_second": {"r²SCAN": -5.0, "HSE06": -4.3, "DD-PBE0": -4.4, "HISS": -3.9, "HSE06, relaxed": -4.4}, "range_in_decades": 1.1, "H's_rate_over_D's": 0.9}, "250 °C": {"prefactor_THz": 1.1, "log10_of_the_rate_per_second": {"r²SCAN": -0.1, "HSE06": 0.5, "DD-PBE0": 0.4, "HISS": 0.7, "HSE06, relaxed": 0.4}, "range_in_decades": 0.8, "H's_rate_over_D's": 0.9}, "400 °C": {"prefactor_THz": 1.3, "log10_of_the_rate_per_second": {"r²SCAN": 2.7, "HSE06": 3.1, "DD-PBE0": 3.1, "HISS": 3.3, "HSE06, relaxed": 3.0}, "range_in_decades": 0.6, "H's_rate_over_D's": 0.9}}}, {"hop": "the proton moves to another O", "saddles_on_the_way": 2, "H_moves_Å": [3.78], "film's_change": {"furthest_move": "Zn by 0.81 Å", "move_over_0.5_Å": "4 Zn and 5 O", "bonds_broken": "5 Zn–O", "bonds_made": "1 In–O and 4 Zn–O"}, "saddle": {"its_unstable_mode_moves_most": "H", "hydrogen": [{"nearest_O_Å": 1.139, "next_O_Å": 1.31, "between_those_O_Å": 2.44, "nearest_O's_metals": "Zn at 2.02 Å (4 O), Zn at 2.11 Å (4 O), In at 2.19 Å (5 O), In at 2.60 Å (6 O)", "Bader_charge_e": 0.59}], "atoms_within_3.5_Å_of_the_moving_H_xyz": "H 0.00 0.00 0.00; O -0.65 -0.26 -0.90; O 0.64 0.29 1.10; Zn -1.93 0.34 0.55; Zn 1.68 1.23 -0.41; In -0.83 -2.36 -0.28; O 1.30 -2.17 -0.65; In 2.00 -1.37 1.24; In 1.10 -1.22 -2.57; Zn -0.10 0.56 3.03; O -1.96 0.56 2.40; O -2.44 -1.78 0.91; O 0.82 2.77 -1.26; Zn -1.73 0.23 -2.65; O 2.30 0.56 -2.24; O 3.27 0.04 0.21", "imaginary_wavenumber_cm⁻¹": 555}, "end": {"hydrogen_is": "a hydroxyl", "hydrogen": [{"nearest_O_Å": 0.976, "next_O_Å": 2.23, "between_those_O_Å": 3.2, "nearest_O's_metals": "Zn at 2.04 Å (4 O), Zn at 2.13 Å (5 O), In at 2.37 Å (5 O), In at 2.47 Å (6 O)", "Bader_charge_e": 0.57}]}, "end_over_the_start_eV": {"r²SCAN": 1.15, "HSE06": 1.17, "DD-PBE0": 1.17, "HISS": 1.16, "HSE06, relaxed": 1.12}, "barrier_eV": {"r²SCAN": 1.43, "HSE06": 1.37, "DD-PBE0": 1.38, "HISS": 1.35, "HSE06, relaxed": 1.37}, "barrier's_range_across_methods": {"eV": 0.08, "percent_of_their_mean": 6}, "zero-point_change_eV": -0.07, "other_saddles_that_slow_it": [{"over_r²SCAN's_highest_eV": {"r²SCAN": -0.25, "HSE06": -0.27, "DD-PBE0": -0.28, "HISS": -0.41}, "imaginary_wavenumber_cm⁻¹": 133, "zero-point_change_eV": 0.06, "prefactor_THz": {"100 °C": 0.54, "250 °C": 0.86, "400 °C": 1.1}}], "rates": {"100 °C": {"prefactor_THz": 460.0, "log10_of_the_rate_per_second": {"r²SCAN": -4.7, "HSE06": -3.9, "DD-PBE0": -4.0, "HISS": -3.6, "HSE06, relaxed": -3.9}, "range_in_decades": 1.2, "H's_rate_over_D's": 2.6}, "250 °C": {"prefactor_THz": 240.0, "log10_of_the_rate_per_second": {"r²SCAN": 0.3, "HSE06": 1.0, "DD-PBE0": 0.9, "HISS": 1.4, "HSE06, relaxed": 1.0}, "range_in_decades": 1.1, "H's_rate_over_D's": 1.6}, "400 °C": {"prefactor_THz": 170.0, "log10_of_the_rate_per_second": {"r²SCAN": 3.1, "HSE06": 3.6, "DD-PBE0": 3.5, "HISS": 4.1, "HSE06, relaxed": 3.6}, "range_in_decades": 1.0, "H's_rate_over_D's": 1.3}}, "notes": ["Its rates, and H's over D's (in r²SCAN), count the other saddle given too, while the barrier and the prefactor beside them are those of r²SCAN's highest alone. A height over it is from single points at both saddles, as the search left them, with spin tested only at a narrow gap. Relaxed HSE06 takes HSE06's."]}], "notes": ["It also shifts to and from a neighbouring place, over less than 0.2 eV and with too low a barrier back to count as a hop."]}, {"charge": "−1", "start": {"hydrogen_is": "H on metal", "hydrogen": [{"nearest_O_Å": 2.513, "its_metals": "Zn at 1.68 Å (3 O), Zn at 1.80 Å (4 O), In at 2.17 Å (6 O)", "Bader_charge_e": -0.47}]}, "search": "22 relaxations at neighbouring places, 13 NEBs and 20 saddles", "ionising": "It can give electrons to the conduction band, as it becomes a hydroxyl. In r²SCAN the lowest such way found has its top 1.18 eV over the start. That is only an upper bound, and has no rate, since the band lies well over its true edge at this k-point.", "hops": [{"hop": "H moves among the metals", "saddles_on_the_way": 1, "H_moves_Å": [2.61], "film's_change": {"furthest_move": "O by 1.05 Å", "move_over_0.5_Å": "1 O and 2 Zn", "bonds_broken": "2 Zn–O", "bonds_made": "1 In–O and 2 Zn–O"}, "saddle": {"its_unstable_mode_moves_most": "H", "hydrogen": [{"nearest_O_Å": 2.454, "its_metals": "Zn at 1.56 Å (3 O)", "Bader_charge_e": -0.37}], "atoms_within_3.5_Å_of_the_moving_H_xyz": "H 0.00 0.00 0.00; Zn 0.20 -0.31 -1.52; Zn -2.28 -0.86 -0.18; O -0.90 -2.17 0.73; O -0.28 1.43 -2.32; O 1.97 0.58 1.82; O 0.18 2.65 0.72; Zn -1.13 -1.16 2.41; O -1.49 -1.70 -1.88; In 1.06 -2.84 0.48; Zn 3.09 -0.17 0.49; O -2.54 2.08 -0.04; O 2.73 -1.81 -0.34; O 1.49 -1.08 -2.77; In 0.93 3.03 -1.16", "imaginary_wavenumber_cm⁻¹": 202}, "end": {"hydrogen_is": "H on metal", "hydrogen": [{"nearest_O_Å": 2.478, "its_metals": "Zn at 1.68 Å (4 O), Zn at 1.69 Å (3 O)", "Bader_charge_e": -0.41}]}, "end_over_the_start_eV": {"r²SCAN": 0.47, "HSE06": 0.45, "DD-PBE0": 0.44, "HISS": 0.35, "HSE06, relaxed": 0.44}, "barrier_eV": {"r²SCAN": 0.63, "HSE06": 0.65, "DD-PBE0": 0.65, "HISS": 0.59, "HSE06, relaxed": 0.65}, "barrier's_range_across_methods": {"eV": 0.06, "percent_of_their_mean": 10}, "zero-point_change_eV": 0.0, "rates": {"100 °C": {"prefactor_THz": 3.1, "log10_of_the_rate_per_second": {"r²SCAN": 3.9, "HSE06": 3.7, "DD-PBE0": 3.8, "HISS": 4.5, "HSE06, relaxed": 3.8}, "range_in_decades": 0.8, "H's_rate_over_D's": 1.4}, "250 °C": {"prefactor_THz": 3.4, "log10_of_the_rate_per_second": {"r²SCAN": 6.4, "HSE06": 6.2, "DD-PBE0": 6.3, "HISS": 6.8, "HSE06, relaxed": 6.3}, "range_in_decades": 0.6, "H's_rate_over_D's": 1.3}, "400 °C": {"prefactor_THz": 3.5, "log10_of_the_rate_per_second": {"r²SCAN": 7.8, "HSE06": 7.7, "DD-PBE0": 7.7, "HISS": 8.1, "HSE06, relaxed": 7.7}, "range_in_decades": 0.5, "H's_rate_over_D's": 1.3}}}]}], "note_on_the_runs": "A run of rough relaxations has up to four, with the time of all and the steps of the longest.", "run_times": ["rough r²SCAN relaxations of a search, in our DFT code, 15 runs (146 atoms): 171 to 1,011 s each on 4 vCPUs (AMD EPYC, Intel Xeon).", "rough r²SCAN bands, with their saddles and descents, in our DFT code, 71 runs (146 atoms): 274 to 12,164 s each on 4 vCPUs (AMD EPYC, AMD EPYC 9755, Intel Xeon).", "r²SCAN saddle search and single point, in our DFT code, 7 runs (146 atoms): 235 to 469 s each on 8 vCPUs (AMD EPYC, AMD EPYC 9755).", "a rough r²SCAN saddle and its descents, in our DFT code (146 atoms): 282 s on 4 vCPUs (AMD EPYC).", "single points in HSE06, DD-PBE0, HISS, with the search for lower states, in our DFT code, 10 runs (146 atoms): 42 to 96 s each on one H100.", "HSE06 saddle search and single point, in our DFT code, 5 runs (146 atoms): 28 to 36 s each on one H100.", "r²SCAN relaxation and single point, in our DFT code, 5 runs (146 atoms): 208 to 422 s each on 8 vCPUs (AMD EPYC, AMD EPYC 9755).", "HSE06 relaxation and single point, in our DFT code, 5 runs (146 atoms): 24 to 26 s each on one H100.", "the whole cell's rough r²SCAN force constants, by finite differences, in our DFT code, 9 runs (146 atoms): 138 to 164 s each on one H100.", "single points in r²SCAN, HSE06, DD-PBE0, HISS, with the search for lower states, in our DFT code, 4 runs (146 atoms): 44 to 58 s each on one H100."]}